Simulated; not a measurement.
{"formula": "FeZn13", "space_group": "C2/m", "property": "surface energy and work function", "of": {"face": "(1 1 0)", "termination": "Zn, with 2 Zn at 0.15 Å beneath it as cut"}, "method": {"name": "r²SCAN on a slab", "program": "dft", "known_error": "In our r²SCAN tests on four faces of Fe and Ni, work functions were 0.25 to 1.0 eV too low, and Fe's mean surface energy matched measurement; other magnets' are untested."}, "notes": ["The slab was started in the crystal's magnetic order, and no other was tried at the face.", "The surface stress is rough: in our test on one face of a metal, it went from 0.8 to 1.9 N/m with the mesh and the thickness.", "The moments are sizes, for each element's outermost atoms, however deep those lie. Each is within a sphere whose radius is about 0.4 of its atom's shortest bond, so a change in that bond at the face changes the value by that alone.", "The cut breaks 49.8 Zn–Zn (2.52 to 3.28 Å) bonds per nm², for the two new faces together.", "The slab is bare and stoichiometric. A learned potential (PET-OMat) chose its cut and starting positions, from which r²SCAN relaxed it. A reconstruction may have been missed, and no other thickness was tried.", "The remaining notes are on the crystal's structure and ground state.", "r²SCAN can give a metal moments that are too large, or that the real one lacks, and can choose the wrong order."], "caution": "The crystal's structure or ground state is in some doubt; see the notes after the results.", "structure": {"cell": {"a": 10.487, "b": 7.648, "c": 5.013, "beta": 100.86}, "sites": [["Fe", "2a", 0, 0, 0], ["Zn", "2c", 0, 0, 0.5], ["Zn", "4i", 0.2289, 0, 0.8845], ["Zn", "4i", 0.3841, 0, 0.5555], ["Zn", "8j", 0.0754, 0.2854, 0.8059], ["Zn", "8j", 0.1753, 0.184, 0.2992]], "relaxed_in": "r²SCAN", "starting_structure": "a measured one from the Crystallography Open Database", "slab": {"atoms": 28, "thickness_A": 12.3, "surface_cell": {"a": 5.01, "b": 6.49, "gamma": 81.2}}}, "values": {"surface_energy_J_per_m2": 1.04, "work_function_eV": 4.47, "tensile_surface_stress_averaged_over_directions_N_per_m": 2.2, "outer_atoms_move_out_from_slab_middle_A": {"Zn": 0.05}, "moment_within_spheres_of_topmost_atoms_μB": {"Fe": 2.18}, "their_moment_within_spheres_in_the_crystal_μB": {"Fe": 1.97}}, "ground_state": {"method": "r²SCAN", "program": "dft", "energy_above_hull_meV_per_atom": 0, "magnetic_order": "ferromagnetic"}, "notes_on_the_results": {"notes": ["The remaining notes are on the crystal's structure and ground state.", "Learned potentials relaxed some other structures of this formula and put them higher, and DFT didn't calculate them, so one may still be lower."]}, "run_times": {"this_property": ["The learned potential PET-OMat, first guess at the structure, which DFT may not use (14 atoms): 7 s on 4 vCPUs (AMD EPYC).", "The learned potential PET-OMat, screening and relaxations of candidate slabs, 3 runs (at most 96 atoms): from 74 s (1 face) to 8.6 min (15 faces) on 16 vCPUs, summing to 12 min.", "r²SCAN relaxation in a fixed cell, 5 runs (spin-polarised, cell with vacuum): from 78 s (28 atoms, 40 k-points, 6 steps) to 13 min (84 atoms, 18 k-points, 6 steps) on 16 vCPUs (AMD EPYC), summing to 26 min.", "r²SCAN single point, 9 runs (spin-polarised): from 65 s (14 atoms, 1,134 k-points) to 14 min (84 atoms, 45 k-points, cell with vacuum) on 16 vCPUs (AMD EPYC), summing to 43 min.", "Together these used 22 vCPU-hours.", "These runs were for 5 cuts of its faces together."]}}